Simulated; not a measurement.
{"formula": "KAg11V4O16", "space_group": "Pbca", "property": "a calculation that gave no result", "of": "relaxed structure and ground state", "method": {"name": "PBEsol", "program": "VASP 6.6.1", "in_general": "The crystal is relaxed with density functional theory in VASP, a plane-wave PAW code, using PBEsol, a GGA functional, with spin. DFT starts from a learned potential's guess (PET-MAD or PET-OMat) where that lies near the starting structure, and from the starting structure too where the guess goes far. A few collinear magnetic orders are tried wherever a moment survives, and the relaxation keeps the starting symmetry unless such an order lowers it. All this is at 0 K, for perfectly ordered crystals, without zero-point energy, spin–orbit coupling, a Hubbard U or long-range dispersion forces. VASP gives the energies, forces and stresses, and our own optimiser moves the atoms and the cell, with the stress corrected for the finite cutoff."}, "notes": ["Its times may leave out other runs that it had begun."], "structure": {"relaxed_in": null, "starting_structure": "a measured one from the Crystallography Open Database", "before_relaxation": {"space_group": "Pbca", "cell": {"a": 10.545, "b": 16.533, "c": 10.629}, "sites": [["K", "4a", 0, 0, 0], ["Ag", "4b", 0, 0, 0.5], ["Ag", "8c", 0.0185, 0.133, 0.2771], ["Ag", "8c", 0.0263, 0.632, 0.7862], ["Ag", "8c", 0.2149, 0.6259, 0.9903], ["Ag", "8c", 0.2156, 0.1233, 0.4781], ["Ag", "8c", 0.2449, 0.2462, 0.7547], ["V", "8c", 0.0012, 0.2316, 0.9866], ["V", "8c", 0.2405, 0.001, 0.7363], ["O", "8c", 0.0813, 0.6674, 0.421], ["O", "8c", 0.0836, 0.0002, 0.6836], ["O", "8c", 0.0892, 0.2055, 0.5844], ["O", "8c", 0.104, 0.1804, 0.8909], ["O", "8c", 0.104, 0.7136, 0.1089], ["O", "8c", 0.185, 0.0844, 0.1836], ["O", "8c", 0.1846, 0.5846, 0.6779], ["O", "8c", 0.2436, 0.0029, 0.8977]]}}, "notes_on_the_results": {"notes": ["It was stopped before it finished."]}, "run_times": {"this_calculation": ["The learned potential PET-OMat, first guess at the structure, which DFT may not use (128 atoms): 26 s on 4 vCPUs (AMD EPYC).", "VASP, PBEsol single point, 8 runs (128 atoms): from 88 min (4 k-points, spin-polarised, light settings) to 6.2 h (16 k-points) on 32 vCPUs, summing to 26 h.", "The learned potential PET-OMat, finite-difference Hessian to precondition DFT's relaxation, 3 runs (128 atoms): 34 to 54 s each on 4 vCPUs (AMD EPYC), summing to 2.2 min.", "VASP, PBEsol relaxation, unfinished (128 atoms, 8 k-points): 10 h on 32 vCPUs (AMD EPYC).", "VASP, PBEsol relaxation, 2 runs (128 atoms): 5.4 h (4 k-points, 7 steps) and 7.1 h (8 k-points, 3 steps) on 32 vCPUs.", "VASP, PBEsol single point with band energies, unfinished (128 atoms, 18 k-points): 10 h on 32 vCPUs (AMD EPYC).", "Together these used 1862 vCPU-hours."]}}